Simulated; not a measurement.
{"formula": "GdNiCuSi2", "space_group": "I-4m2", "property": "orbital make-up of the electronic states", "method": {"name": "r²SCAN, with Löwdin's projections of the states", "program": "our DFT code", "known_error": "In our tests on 61 crystals, our DFT code and VASP agreed within 0.05 eV on a centre and 1 point on a share nine times in ten, but another choice of orbitals often changes a share by 10 to 60% of itself, and typically moves a centre by 0.1 eV, or by 0.3 for an early metal's d and 0.7 for a metal's p."}, "notes": ["Our DFT code projects the states on free atoms' orbitals, made orthogonal by Löwdin's method, and our own script averages over energy, so counts and shares are approximate.", "A shell's centre is the mean energy of the middle 80% of its filled states, over all its element's atoms, and its marks are the means around their 10% and 90% points. Its count includes its share of the bonds, so a formally empty shell has one too.", "r²SCAN puts Gd's filled 4f states about 3 eV too high, and its empty ones too low.", "Energies are from the Fermi level, and states are counted down to −12 eV, or −17 for Gd 5d and Si 3p. A shell may have gaps between its marks, so its centre is a mean and needn't be a level. Weight in a distant band can pull a mark far out, and the centre too.", "Densities of states are of both spins, and are converged to about 5%, except beside narrow peaks and in dips. Those at the Fermi level are averaged over about 0.1 eV, so beside a steep edge they take in its tail.", "The rest of the states lies in shells that aren't named, such as most elements' outer s, or in no orbital, as between the atoms. Most metals' empty p shells aren't projected on, so their neighbours' counts and shares take in part of that weight.", "The d shell of Gd is wide enough to take in part of the neighbours' states, so its weight in the filled states and at the Fermi level can be too high.", "These states are calculated without spin–orbit coupling, which would split Gd 4f.", "The remaining notes are on the crystal's structure and ground state.", "r²SCAN can choose the wrong magnetic order in a metal."], "values": {"filled_shells": {"Gd 5d": {"electrons_per_atom": 2.4, "centre_eV": -2.91, "lower_mark_eV": -8.3, "upper_mark_eV": -0.4}, "Gd 4f": {"electrons_per_atom": 7.0, "centre_eV": -4.97, "lower_mark_eV": -5.1, "upper_mark_eV": -4.8}, "Ni 3d": {"electrons_per_atom": 8.9, "centre_eV": -2.08, "lower_mark_eV": -3.5, "upper_mark_eV": -0.8}, "Cu 3d": {"electrons_per_atom": 9.7, "centre_eV": -3.91, "lower_mark_eV": -4.9, "upper_mark_eV": -2.5}, "Si 3p": {"electrons_per_atom": 3.1, "centre_eV": -3.54, "lower_mark_eV": -6.5, "upper_mark_eV": -0.9}}, "states_at_the_fermi_level_per_eV_per_atom": 0.34, "mean_states_per_eV_per_atom_in_ranges_from_the_fermi_level": {"−1.5 to 0 eV": 0.69, "−0.3 to 0 eV": 0.39, "0 to 0.3 eV": 0.37, "0 to 1.5 eV": 0.27}, "shares_at_the_fermi_level_percent": {"Si 3p": 29, "Ni 3d": 27, "Gd 5d": 23, "Cu 3d": 6, "Gd 4f": 2, "the rest": 13}, "states_at_the_fermi_level_per_eV_per_atom_of_its_element": {"Gd 5d": 0.39, "Gd 4f": 0.034, "Ni 3d": 0.45, "Cu 3d": 0.11, "Si 3p": 0.25}}, "structure": {"cell": {"a": 3.982, "c": 9.685}, "sites": [["Gd", "2a", 0, 0, 0], ["Ni", "2c", 0, 0.5, 0.25], ["Cu", "2d", 0, 0.5, 0.75], ["Si", "4e", 0, 0, 0.3759]], "relaxed_in": "r²SCAN", "starting_structure": "a calculated one from the Open Quantum Materials Database"}, "ground_state": {"method": "r²SCAN", "program": "our DFT code", "energy_above_hull_meV_per_atom": 6, "magnetic_order": "antiferromagnetic"}, "notes_on_the_results": {"notes": ["Within 1.5 eV of the Fermi level the density of states, per eV and atom and averaged over about 0.1 eV, is highest (0.94) at the lower end of that range. Within 1.5 eV of the Fermi level it is lowest (0.16) at +1.05 eV."]}, "run_times": {"this_property": ["Our DFT code, r²SCAN single point with density of states (10 atoms, 324 k-points, 2,023-point k-mesh for the density of states, spin-polarised): 22 s on 16 vCPUs (AMD EPYC)."]}}